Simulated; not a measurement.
{"material": "Ag₃Sb on AlN(0001)", "family": "contacts to nitride semiconductors", "design": {"semiconductor": "AlN", "face": "(0001)", "contact": "Ag3Sb"}, "name": "Ag₃Sb on AlN(0001)", "semiconductor": "AlN", "semiconductor_face": "(0001)", "contact": "Ag3Sb", "contact_structure": "relaxed from COD 1510041", "contact_space_group": "Pmmn", "spin": "none, so any magnetic order is left out", "terminating_element": null, "segregated_element": null, "method": "Periodic cells of alternating semiconductor and contact, each with two interfaces and its own orientation of the contact, which takes the strain. The learned potential PET-MAD chose each cell's endings and arrangement. Our DFT code then relaxed all but the semiconductor's middle in r²SCAN (PAW, 480 eV). A barrier joins r²SCAN's Fermi level to the bulk's HSE06 band edges through the electrostatic potential in that middle, with spin–orbit coupling in the valence edge. It is the named face's, and the interface energy is the mean of that face's and the opposite one's. The interface energy is against the bulk semiconductor and the strained contact, whose strain energy is the learned potential's, at the chemical potentials given, which are in the middle of any range that is left free, and against the pure element for any added atoms. That with no reservoir has each cell at the potentials that favour it least, of those that the two crystals allow. A relaxation has settled once its forces are under 0.12 eV/Å and the next step promises under 0.03 eV, or once they are under 0.35 eV/Å and two steps have gained under 0.03 eV.", "check_against_measurements": {"summary": "This method failed its comparison with measurements on such contacts. Against published electron barriers of 13 contacts on GaN and AlN, it was 1.16 eV off (root mean square), though studies of n-type and p-type layers differ by more than that among themselves. Within one study, the difference between two contacts was 1.00 eV off, which is worse than the 0.42 eV of predicting none. AlGaN₂, BN, most compounds and interface energies are unchecked. That comparison came before the search was made to favour stoichiometric faces, and a rerun of most of its cases was still worse than predicting none. The calculated gaps of GaN and AlN are 3.15 and 5.61 eV, against a measured 3.43 (Liu et al., MRS Proceedings) and 6.02 (Physical Review B 82, 075208, 2010). So these values are this method's, and aren't known to be a real contact's.", "properties": {}}, "notes": ["on this polar face the barrier is rough, as the potential's slope in the semiconductor's middle is followed in a straight line to the face", "every interface is clean and at 0 K; the search lets the outer 3 to 4 Å of each crystal mix, which for a reactive metal can take up most or all of the contact, as that may be only 11 Å thick", "the search is short and can miss the lowest arrangement, and the barriers have no image lowering or band bending", "the k-mesh is shifted to leave out the zone's centre, so states at a band's very edge aren't sampled; a negative barrier means that the Fermi level lies in the band, and its size is rough", "VASP supplied the band edges' small steps from the k-mesh to the true extrema, and the spin–orbit shift", "in choosing the cells, any more or less N than a stoichiometric face has was priced at whichever end of the semiconductor's range of chemical potentials favours it least", "the search could add or remove outer atoms, so the element that meets the contact needn't be the one that usually ends this face"], "electron_barrier_eV": 2.09, "hole_barrier_eV": 3.52, "hse06_band_gap_eV": 5.61, "interface_energy_J_per_m2": 1.91, "interface_energy_with_no_reservoir_J_per_m2": 1.91, "values_are": "means over the cells", "cells_without_a_result": 0, "barrier_standard_error_eV": 0.29, "barrier_standard_error_is": "from these cells' scatter", "chemical_potentials_against_the_elements_eV": {"Al": -1.63, "N": -1.63, "Ag": 0.04, "Sb": 0.04}, "cells": [{"contact_face": "(100)", "contact_strains_percent": [3.6, 1.2], "area_angstrom2": 33.4, "formula": "Ag21Al36N36Sb7", "electron_barrier_eV": 2.38, "hole_barrier_eV": 3.22, "interface_energy_J_per_m2": 1.85, "rough_electron_barrier_at_the_opposite_face_eV": 4.39, "k_mesh": [6, 4, 1], "largest_force_eV_per_angstrom": 0.103, "relaxation_settled": true, "thickest_mixed_layer_angstrom": 0.0, "contact_atoms": 28, "contact_atoms_over_3.6_angstrom_from_the_semiconductors": 20, "structure_from_the_learned_potential": {"lattice_angstrom": [[0.0, 5.38, 0.0], [-6.212, 0.0, 0.0], [1.54, 0.646, 39.246]], "species": ["Ag", "Ag", "Ag", "Sb", "Ag", "Ag", "Ag", "Sb", "N", "N", "N", "N", "Al", "Al", "Al", "Al", "N", "N", "N", "N", "Al", "Al", "Al", "Al", "N", "N", "N", "N", "Al", "Al", "Al", "Al", "N", "N", "N", "N", "Al", "Al", "Al", "Al", "N", "N", "N", "N", "Al", "Al", "Al", "Al", "N", "N", "N", "N", "Al", "Al", "Al", "Al", "N", "N", "N", "N", "Al", "Al", "Al", "Al", "N", "N", "N", "N", "Al", "Al", "Al", "Al", "N", "N", "N", "N", "Al", "Al", "Al", "Al", "Sb", "Ag", "Ag", "Ag", "Ag", "Ag", "Ag", "Sb", "Ag", "Ag", "Sb", "Ag", "Ag", "Ag", "Ag", "Sb", "Ag", "Ag", "Sb", "Ag"], "cartesian_positions_angstrom": [[-0.005, 1.988, -14.741], [-4.591, 4.436, -14.696], [-1.626, 4.439, -14.69], [-3.112, 1.81, -14.655], [-3.106, 0.019, -12.39], [-4.686, 2.723, -12.398], [-1.532, 2.723, -12.398], [-6.214, 0.023, -12.369], [-0.002, 5.372, -10.261], [-3.107, -0.002, -10.179], [-1.553, 2.683, -10.183], [-4.662, 2.683, -10.182], [-3.107, 1.788, -9.674], [-4.628, 4.46, -9.662], [-1.585, 4.459, -9.661], [-0.001, 1.823, -9.657], [-4.668, 4.485, -7.754], [-0.0, 1.779, -7.753], [-1.544, 4.486, -7.754], [-3.106, 1.796, -7.745], [-3.106, 0.004, -7.182], [-1.554, 2.686, -7.18], [-4.659, 2.686, -7.18], [0.0, -0.003, -7.159], [-3.106, 5.376, -5.272], [-4.66, 2.689, -5.27], [-0.0, -0.002, -5.262], [-1.552, 2.689, -5.27], [-4.658, 4.481, -4.685], [-0.0, 1.794, -4.684], [-1.555, 4.481, -4.685], [-3.106, 1.792, -4.69], [-4.659, 4.483, -2.781], [0.0, 1.793, -2.781], [-1.553, 4.483, -2.781], [-3.106, 1.793, -2.781], [-3.106, 5.38, -2.193], [-4.659, 2.69, -2.193], [0.0, 0.0, -2.193], [-1.553, 2.69, -2.193], [-3.106, 5.38, -0.294], [-4.659, 2.69, -0.294], [0.0, 0.0, -0.294], [-1.553, 2.69, -0.294], [-4.659, 4.483, 0.294], [0.0, 1.793, 0.294], [-1.553, 4.483, 0.294], [-3.106, 1.793, 0.294], [-4.659, 4.483, 2.193], [0.0, 1.793, 2.193], [-1.553, 4.483, 2.193], [-3.106, 1.793, 2.193], [-3.106, 5.38, 2.781], [-4.659, 2.69, 2.781], [0.0, 0.0, 2.781], [-1.553, 2.69, 2.781], [-3.107, 5.381, 4.692], [-4.659, 2.692, 4.693], [0.0, 0.001, 4.692], [-1.553, 2.689, 4.692], [-4.659, 4.485, 5.263], [0.001, 1.794, 5.262], [-1.553, 4.484, 5.259], [-3.107, 1.794, 5.262], [-1.553, 4.484, 7.173], [-6.209, 1.795, 7.182], [-4.658, 4.488, 7.185], [-3.107, 1.796, 7.183], [-4.658, 2.695, 7.735], [-1.552, 2.694, 7.732], [-0.006, 5.38, 7.738], [-3.1, 5.381, 7.739], [-1.552, 2.688, 9.655], [-0.012, 5.381, 9.664], [-3.096, 5.382, 9.666], [-4.658, 2.704, 9.679], [-4.661, 4.507, 10.234], [-6.216, 1.794, 10.239], [-3.101, 1.795, 10.242], [-1.555, 4.471, 10.314], [-4.687, 0.749, 12.732], [-3.01, 3.378, 12.712], [-0.123, 3.396, 12.716], [-1.581, 0.612, 12.749], [-3.134, 5.119, 15.109], [-6.221, 5.121, 15.113], [-4.677, 2.55, 15.102], [-1.569, 2.541, 15.183], [-3.146, 3.444, 17.483], [-1.57, 0.648, 17.476], [-4.677, 0.652, 17.499], [0.004, 3.448, 17.486], [-3.128, 5.147, 19.835], [-0.009, 5.145, 19.838], [-4.678, 2.527, 19.84], [-1.571, 2.53, 19.842], [-3.115, 3.428, 22.149], [-1.571, 0.636, 22.156], [-4.679, 0.628, 22.31], [-0.032, 3.43, 22.155]]}, "structure_relaxed_in_r2scan": {"lattice_angstrom": [[0.0, 5.38, 0.0], [-6.212, 0.0, 0.0], [1.533, 0.638, 39.173]], "species": ["Ag", "Ag", "Ag", "Sb", "Ag", "Ag", "Ag", "Sb", "N", "N", "N", "N", "Al", "Al", "Al", "Al", "N", "N", "N", "N", "Al", "Al", "Al", "Al", "N", "N", "N", "N", "Al", "Al", "Al", "Al", "N", "N", "N", "N", "Al", "Al", "Al", "Al", "N", "N", "N", "N", "Al", "Al", "Al", "Al", "N", "N", "N", "N", "Al", "Al", "Al", "Al", "N", "N", "N", "N", "Al", "Al", "Al", "Al", "N", "N", "N", "N", "Al", "Al", "Al", "Al", "N", "N", "N", "N", "Al", "Al", "Al", "Al", "Sb", "Ag", "Ag", "Ag", "Ag", "Ag", "Ag", "Sb", "Ag", "Ag", "Sb", "Ag", "Ag", "Ag", "Ag", "Sb", "Ag", "Ag", "Sb", "Ag"], "cartesian_positions_angstrom": [[-0.001, 2.025, -14.746], [-4.623, 4.436, -14.687], [-1.59, 4.436, -14.687], [-3.107, 1.709, -14.616], [-3.107, -0.129, -12.373], [-4.665, 2.704, -12.39], [-1.547, 2.704, -12.39], [-6.212, 0.11, -12.364], [-0.0, 5.384, -10.249], [-3.106, 0.003, -10.168], [-1.551, 2.69, -10.179], [-4.661, 2.69, -10.179], [-3.106, 1.793, -9.676], [-4.631, 4.468, -9.661], [-1.581, 4.468, -9.661], [-0.0, 1.828, -9.651], [-4.669, 4.488, -7.749], [-0.0, 1.783, -7.745], [-1.543, 4.488, -7.749], [-3.106, 1.798, -7.743], [-3.106, 0.007, -7.185], [-1.554, 2.689, -7.18], [-4.658, 2.689, -7.18], [-0.0, 0.0, -7.158], [-3.106, 5.379, -5.269], [-4.66, 2.692, -5.266], [0.0, 0.002, -5.256], [-1.552, 2.692, -5.266], [-4.657, 4.483, -4.689], [-0.0, 1.796, -4.688], [-1.555, 4.483, -4.689], [-3.106, 1.793, -4.694], [-4.659, 4.483, -2.781], [0.0, 1.793, -2.781], [-1.553, 4.483, -2.781], [-3.106, 1.793, -2.781], [-3.106, 5.38, -2.193], [-4.659, 2.69, -2.193], [0.0, 0.0, -2.193], [-1.553, 2.69, -2.193], [-3.106, 5.38, -0.294], [-4.659, 2.69, -0.294], [0.0, 0.0, -0.294], [-1.553, 2.69, -0.294], [-4.659, 4.483, 0.294], [0.0, 1.793, 0.294], [-1.553, 4.483, 0.294], [-3.106, 1.793, 0.294], [-4.659, 4.483, 2.193], [0.0, 1.793, 2.193], [-1.553, 4.483, 2.193], [-3.106, 1.793, 2.193], [-3.106, 5.38, 2.781], [-4.659, 2.69, 2.781], [0.0, 0.0, 2.781], [-1.553, 2.69, 2.781], [-3.106, 5.378, 4.687], [-4.659, 2.689, 4.689], [-0.0, -0.002, 4.687], [-1.553, 2.688, 4.688], [-4.659, 4.483, 5.27], [-0.0, 1.79, 5.268], [-1.553, 4.481, 5.268], [-3.106, 1.79, 5.268], [-1.554, 4.479, 7.174], [-6.212, 1.787, 7.175], [-4.659, 4.481, 7.179], [-3.106, 1.787, 7.175], [-4.659, 2.687, 7.749], [-1.553, 2.687, 7.751], [-0.004, 5.375, 7.764], [-3.103, 5.375, 7.765], [-1.553, 2.676, 9.657], [-0.006, 5.375, 9.676], [-3.102, 5.377, 9.677], [-4.66, 2.695, 9.658], [-4.659, 4.487, 10.275], [-6.207, 1.795, 10.265], [-3.111, 1.797, 10.269], [-1.554, 4.461, 10.33], [-4.674, 0.983, 12.746], [-3.009, 3.427, 12.653], [-0.119, 3.435, 12.658], [-1.569, 0.577, 12.73], [-3.152, 5.122, 15.083], [-6.203, 5.123, 15.084], [-4.676, 2.65, 15.1], [-1.571, 2.402, 15.12], [-3.106, 3.427, 17.426], [-1.573, 0.601, 17.434], [-4.679, 0.742, 17.506], [-0.039, 3.426, 17.426], [-3.157, 5.118, 19.792], [0.012, 5.118, 19.792], [-4.679, 2.565, 19.794], [-1.573, 2.445, 19.81], [-3.079, 3.421, 22.122], [-1.573, 0.595, 22.097], [-4.679, 0.728, 22.269], [-0.068, 3.422, 22.123]]}}, {"contact_face": "(010)", "contact_strains_percent": [1.2, -4.6], "area_angstrom2": 50.1, "formula": "Ag29Al54N54Sb12", "electron_barrier_eV": 1.8, "hole_barrier_eV": 3.81, "interface_energy_J_per_m2": 1.96, "rough_electron_barrier_at_the_opposite_face_eV": 3.49, "k_mesh": [6, 4, 1], "largest_force_eV_per_angstrom": 0.039, "relaxation_settled": true, "thickest_mixed_layer_angstrom": 0.0, "contact_atoms": 41, "contact_atoms_over_3.6_angstrom_from_the_semiconductors": 30, "structure_from_the_learned_potential": {"lattice_angstrom": [[0.0, 5.38, 0.0], [-9.318, 0.0, 0.0], [3.892, 1.141, 39.599]], "species": ["Ag", "Ag", "Ag", "Ag", "Ag", "Ag", "Ag", "Sb", "Sb", "Sb", "N", "N", "N", "N", "N", "N", "Al", "Al", "Al", "Al", "Al", "Al", "N", "N", "N", "N", "N", "N", "Al", "Al", "Al", "Al", "Al", "Al", "N", "N", "N", "N", "N", "N", "Al", "Al", "Al", "Al", "Al", "Al", "N", "N", "N", "N", "N", "N", "Al", "Al", "Al", "Al", "Al", "Al", "N", "N", "N", "N", "N", "N", "Al", "Al", "Al", "Al", "Al", "Al", "N", "N", "N", "N", "N", "N", "Al", "Al", "Al", "Al", "Al", "Al", "N", "N", "N", "N", "N", "N", "Al", "Al", "Al", "Al", "Al", "Al", "N", "N", "N", "N", "N", "N", "Al", "Al", "Al", "Al", "Al", "Al", "N", "N", "N", "N", "N", "N", "Al", "Al", "Al", "Al", "Al", "Al", "Ag", "Ag", "Sb", "Sb", "Sb", "Ag", "Ag", "Ag", "Ag", "Ag", "Ag", "Ag", "Ag", "Sb", "Sb", "Ag", "Ag", "Ag", "Ag", "Sb", "Sb", "Ag", "Ag", "Ag", "Ag", "Ag", "Ag", "Ag", "Ag", "Sb", "Sb"], "cartesian_positions_angstrom": [[-9.326, 0.331, -15.216], [-2.465, 4.232, -14.876], [-6.865, 4.229, -14.874], [-4.662, 0.68, -14.695], [-4.659, 2.658, -12.515], [-6.138, -0.018, -12.425], [-3.186, -0.02, -12.426], [-1.656, 2.623, -12.392], [-9.316, 5.308, -12.392], [-7.664, 2.622, -12.39], [-4.661, 2.698, -10.209], [-1.557, 2.685, -10.271], [-7.764, 2.686, -10.27], [-9.319, 5.367, -10.262], [-6.217, 0.001, -10.188], [-3.102, 0.001, -10.19], [-4.66, 4.481, -9.684], [-3.154, 1.774, -9.665], [-6.166, 1.774, -9.664], [-1.596, 4.492, -9.654], [-7.724, 4.492, -9.653], [-9.319, 1.79, -9.658], [-3.096, 1.799, -7.76], [-6.221, 1.799, -7.759], [-4.659, 4.486, -7.753], [-7.778, 4.472, -7.769], [-9.318, 1.787, -7.786], [-1.54, 4.473, -7.77], [-3.109, -0.001, -7.182], [-6.209, -0.001, -7.182], [-4.659, 2.697, -7.179], [-1.556, 2.686, -7.161], [-7.763, 2.686, -7.161], [-9.318, 5.372, -7.163], [-6.216, 5.378, -5.277], [-7.769, 2.688, -5.271], [-3.102, 5.378, -5.277], [-4.659, 2.686, -5.274], [0.0, 0.002, -5.274], [-1.549, 2.688, -5.271], [-7.764, 4.483, -4.68], [-0.0, 1.792, -4.674], [-4.659, 4.481, -4.688], [-6.211, 1.791, -4.683], [-1.554, 4.483, -4.68], [-3.108, 1.791, -4.683], [-7.765, 4.483, -2.781], [0.0, 1.793, -2.781], [-4.659, 4.483, -2.781], [-6.212, 1.793, -2.781], [-1.553, 4.483, -2.781], [-3.106, 1.793, -2.781], [-6.212, 5.38, -2.193], [-7.765, 2.69, -2.193], [-3.106, 5.38, -2.193], [-4.659, 2.69, -2.193], [0.0, 0.0, -2.193], [-1.553, 2.69, -2.193], [-6.212, 5.38, -0.294], [-7.765, 2.69, -0.294], [-3.106, 5.38, -0.294], [-4.659, 2.69, -0.294], [0.0, 0.0, -0.294], [-1.553, 2.69, -0.294], [-7.765, 4.483, 0.294], [0.0, 1.793, 0.294], [-4.659, 4.483, 0.294], [-6.212, 1.793, 0.294], [-1.553, 4.483, 0.294], [-3.106, 1.793, 0.294], [-7.765, 4.483, 2.193], [0.0, 1.793, 2.193], [-4.659, 4.483, 2.193], [-6.212, 1.793, 2.193], [-1.553, 4.483, 2.193], [-3.106, 1.793, 2.193], [-6.212, 5.38, 2.781], [-7.765, 2.69, 2.781], [-3.106, 5.38, 2.781], [-4.659, 2.69, 2.781], [0.0, 0.0, 2.781], [-1.553, 2.69, 2.781], [-6.215, 5.38, 4.697], [-7.763, 2.691, 4.701], [-3.107, 5.38, 4.69], [-4.665, 2.691, 4.693], [0.006, -0.001, 4.696], [-1.55, 2.691, 4.696], [-7.762, 4.482, 5.272], [0.004, 1.791, 5.258], [-4.662, 4.485, 5.255], [-6.213, 1.79, 5.269], [-1.552, 4.489, 5.25], [-3.11, 1.796, 5.245], [-3.112, 1.804, 7.156], [-1.552, 4.496, 7.171], [-4.656, 4.488, 7.173], [-9.314, 1.786, 7.185], [-6.214, 1.786, 7.202], [-7.76, 4.481, 7.212], [-1.558, 2.696, 7.688], [-3.11, 0.017, 7.709], [-0.003, 5.376, 7.743], [-7.768, 2.682, 7.748], [-4.657, 2.7, 7.726], [-6.196, 5.371, 7.762], [-1.563, 2.707, 9.596], [-3.098, 0.051, 9.637], [-4.662, 2.705, 9.649], [-7.781, 2.664, 9.695], [-0.022, 5.361, 9.713], [-6.179, 5.353, 9.718], [-1.607, 4.47, 10.182], [-0.044, 1.796, 10.223], [-7.76, 4.468, 10.239], [-6.196, 1.788, 10.218], [-3.102, 1.837, 10.231], [-4.596, 4.483, 10.32], [-3.306, 3.379, 12.488], [-3.521, 0.661, 12.814], [-0.902, 1.92, 12.819], [-7.776, 4.459, 12.941], [-6.194, 1.791, 12.93], [-1.092, 4.609, 13.797], [-5.294, 4.302, 14.193], [-0.775, 1.462, 15.621], [-5.37, 1.51, 15.591], [-3.099, 5.099, 15.724], [-7.762, 5.102, 15.728], [-7.769, 2.283, 17.11], [-3.088, 2.282, 17.15], [-5.421, 4.062, 17.087], [-0.79, 4.093, 17.003], [-5.434, 1.272, 18.572], [-0.781, 1.247, 18.618], [-7.762, 4.988, 18.74], [-3.114, 4.975, 18.761], [-7.793, 2.258, 20.134], [-3.078, 2.25, 20.163], [-5.442, 4.104, 20.342], [-0.777, 4.145, 20.293], [-7.749, 5.106, 21.763], [-3.131, 5.102, 21.771], [-5.441, 1.388, 21.524], [-0.778, 1.393, 21.744], [-7.801, 2.45, 23.172], [-3.064, 2.453, 23.194], [-5.436, 4.185, 23.521], [-0.772, 4.224, 23.379]]}, "structure_relaxed_in_r2scan": {"lattice_angstrom": [[0.0, 5.38, 0.0], [-9.318, 0.0, 0.0], [3.874, 0.954, 39.58]], "species": ["Ag", "Ag", "Ag", "Ag", "Ag", "Ag", "Ag", "Sb", "Sb", "Sb", "N", "N", "N", "N", "N", "N", "Al", "Al", "Al", "Al", "Al", "Al", "N", "N", "N", "N", "N", "N", "Al", "Al", "Al", "Al", "Al", "Al", "N", "N", "N", "N", "N", "N", "Al", "Al", "Al", "Al", "Al", "Al", "N", "N", "N", "N", "N", "N", "Al", "Al", "Al", "Al", "Al", "Al", "N", "N", "N", "N", "N", "N", "Al", "Al", "Al", "Al", "Al", "Al", "N", "N", "N", "N", "N", "N", "Al", "Al", "Al", "Al", "Al", "Al", "N", "N", "N", "N", "N", "N", "Al", "Al", "Al", "Al", "Al", "Al", "N", "N", "N", "N", "N", "N", "Al", "Al", "Al", "Al", "Al", "Al", "N", "N", "N", "N", "N", "N", "Al", "Al", "Al", "Al", "Al", "Al", "Ag", "Ag", "Sb", "Sb", "Sb", "Ag", "Ag", "Ag", "Ag", "Ag", "Ag", "Ag", "Ag", "Sb", "Sb", "Ag", "Ag", "Ag", "Ag", "Sb", "Sb", "Ag", "Ag", "Ag", "Ag", "Ag", "Ag", "Ag", "Ag", "Sb", "Sb"], "cartesian_positions_angstrom": [[-9.305, 0.408, -15.271], [-2.348, 4.261, -14.882], [-6.947, 4.256, -14.893], [-4.649, 0.596, -14.711], [-4.658, 2.526, -12.485], [-6.132, -0.054, -12.423], [-3.18, -0.058, -12.416], [-1.715, 2.6, -12.378], [-9.318, 5.363, -12.43], [-7.608, 2.603, -12.375], [-4.659, 2.7, -10.165], [-1.562, 2.693, -10.245], [-7.758, 2.692, -10.244], [-9.316, 5.379, -10.263], [-6.212, 0.003, -10.155], [-3.105, 0.003, -10.151], [-4.659, 4.483, -9.676], [-3.151, 1.777, -9.652], [-6.167, 1.776, -9.652], [-1.589, 4.499, -9.655], [-7.727, 4.499, -9.655], [-9.318, 1.797, -9.659], [-3.094, 1.801, -7.737], [-6.225, 1.8, -7.738], [-4.659, 4.486, -7.729], [-7.781, 4.476, -7.755], [-9.318, 1.789, -7.772], [-1.537, 4.475, -7.755], [-3.107, -0.0, -7.186], [-6.211, -0.001, -7.186], [-4.659, 2.697, -7.18], [-1.553, 2.69, -7.161], [-7.765, 2.69, -7.162], [-9.318, 5.375, -7.163], [-6.218, 5.378, -5.268], [-7.77, 2.69, -5.262], [-3.101, 5.378, -5.269], [-4.659, 2.687, -5.264], [0.0, 0.004, -5.264], [-1.548, 2.691, -5.262], [-7.764, 4.485, -4.685], [-0.0, 1.795, -4.679], [-4.659, 4.483, -4.696], [-6.211, 1.791, -4.69], [-1.554, 4.485, -4.685], [-3.108, 1.791, -4.69], [-7.765, 4.483, -2.781], [0.0, 1.793, -2.781], [-4.659, 4.483, -2.781], [-6.212, 1.793, -2.781], [-1.553, 4.483, -2.781], [-3.106, 1.793, -2.781], [-6.212, 5.38, -2.193], [-7.765, 2.69, -2.193], [-3.106, 5.38, -2.193], [-4.659, 2.69, -2.193], [0.0, 0.0, -2.193], [-1.553, 2.69, -2.193], [-6.212, 5.38, -0.294], [-7.765, 2.69, -0.294], [-3.106, 5.38, -0.294], [-4.659, 2.69, -0.294], [0.0, 0.0, -0.294], [-1.553, 2.69, -0.294], [-7.765, 4.483, 0.294], [0.0, 1.793, 0.294], [-4.659, 4.483, 0.294], [-6.212, 1.793, 0.294], [-1.553, 4.483, 0.294], [-3.106, 1.793, 0.294], [-7.765, 4.483, 2.193], [0.0, 1.793, 2.193], [-4.659, 4.483, 2.193], [-6.212, 1.793, 2.193], [-1.553, 4.483, 2.193], [-3.106, 1.793, 2.193], [-6.212, 5.38, 2.781], [-7.765, 2.69, 2.781], [-3.106, 5.38, 2.781], [-4.659, 2.69, 2.781], [0.0, 0.0, 2.781], [-1.553, 2.69, 2.781], [-6.217, 5.38, 4.69], [-7.764, 2.691, 4.694], [-3.108, 5.379, 4.683], [-4.667, 2.691, 4.685], [0.006, -0.001, 4.688], [-1.551, 2.69, 4.686], [-7.763, 4.482, 5.281], [0.002, 1.79, 5.265], [-4.663, 4.484, 5.263], [-6.214, 1.79, 5.277], [-1.551, 4.487, 5.256], [-3.112, 1.797, 5.251], [-3.115, 1.806, 7.146], [-1.554, 4.493, 7.16], [-4.658, 4.486, 7.166], [-9.319, 1.783, 7.174], [-6.215, 1.785, 7.193], [-7.762, 4.478, 7.204], [-1.56, 2.695, 7.713], [-3.109, 0.019, 7.724], [-0.008, 5.373, 7.766], [-7.772, 2.676, 7.77], [-4.658, 2.698, 7.752], [-6.196, 5.369, 7.785], [-1.561, 2.709, 9.6], [-3.097, 0.053, 9.622], [-4.663, 2.701, 9.656], [-7.784, 2.654, 9.689], [-0.021, 5.358, 9.702], [-6.178, 5.348, 9.713], [-1.61, 4.474, 10.223], [-0.052, 1.787, 10.253], [-7.763, 4.46, 10.247], [-6.196, 1.782, 10.247], [-3.097, 1.83, 10.265], [-4.58, 4.484, 10.333], [-3.153, 3.527, 12.446], [-3.585, 0.778, 12.863], [-0.971, 1.847, 12.825], [-7.699, 4.476, 12.931], [-6.26, 1.787, 12.948], [-0.945, 4.554, 13.94], [-5.212, 4.226, 14.187], [-0.763, 1.462, 15.668], [-5.341, 1.469, 15.598], [-3.066, 5.109, 15.713], [-7.744, 5.112, 15.748], [-7.742, 2.273, 17.086], [-3.083, 2.265, 17.146], [-5.402, 4.063, 17.032], [-0.781, 4.069, 17.001], [-5.422, 1.276, 18.581], [-0.781, 1.279, 18.679], [-7.764, 5.015, 18.685], [-3.103, 5.002, 18.703], [-7.783, 2.286, 20.117], [-3.077, 2.315, 20.166], [-5.451, 4.148, 20.3], [-0.765, 4.162, 20.312], [-7.744, 5.157, 21.767], [-3.132, 5.147, 21.742], [-5.438, 1.416, 21.485], [-0.778, 1.398, 21.76], [-7.841, 2.401, 23.317], [-3.027, 2.401, 23.318], [-5.434, 4.063, 23.422], [-0.771, 4.207, 23.356]]}}], "run_times": ["structure search with the learned potential PET-MAD, 2 runs (100 to 149 atoms): 510 to 1,013 s each on 16 vCPUs (AMD EPYC).", "r²SCAN relaxation in our DFT code, 2 runs (100 to 149 atoms): 112 to 379 s each on 16 vCPUs (AMD EPYC, Intel Xeon).", "r²SCAN single point in our DFT code (100 atoms): 126 s on 16 vCPUs (AMD EPYC).", "r²SCAN single point in our DFT code (149 atoms): 186 s on 16 vCPUs (AMD EPYC)."]}